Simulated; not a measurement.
{"formula": "Mg3CdO4", "space_group": "Cmmm", "property": "effective masses", "method": {"name": "r²SCAN without spin–orbit coupling or phonons, as the bare bands' conductivity masses, averaged over each edge's carriers at 300 K", "program": "The DFT code and BoltzTraP2 26.3.1", "known_error": "In our tests against HSE06 with spin–orbit coupling, r²SCAN's mean masses were 8% off for the electrons of 12 semiconductors and 13% off for the holes of nine, which were mostly too light."}, "notes": ["A carrier's mass is the harmonic mean over directions.", "The distance to the next band is the least at one k-point, among the states within 0.1 eV of the edge.", "Values are capped at 50 mₑ. A heavier mass is only rough, and the interpolation's noise can make it far too light.", "Coordinates of k are in the reciprocal axes of the conventional cell.", "The remaining notes are on the crystal's structure and ground state.", "The gap in r²SCAN is typically 20 to 30% too narrow, by our tests."], "values": {"electron_mass_mₑ": 0.32, "electron_masses_by_direction_mₑ": {"along a": 0.31, "along b": 0.32, "along c": 0.33}, "electron_density_of_states_mass_mₑ": 0.31, "effective_density_of_conduction_states_at_300_K_per_cm3": 4.4e+18, "conduction_bottom_at": "Γ", "distance_to_the_next_conduction_band_eV": 3.8, "hole_mass_mₑ": 1.3, "hole_masses_by_direction_mₑ": {"along a": 0.53, "along c": 2.6, "along b": "over 50"}, "hole_density_of_states_mass_mₑ": 5.0, "effective_density_of_valence_states_at_300_K_per_cm3": 2.8e+20, "valence_top_at": "zone-boundary point k = (0, 0, 0.5)", "distance_to_the_next_valence_band_eV": 0.08}, "structure": {"cell": {"a": 6.186, "b": 8.719, "c": 3.07}, "sites": [["Mg", "2a", 0, 0, 0], ["Mg", "4f", 0.25, 0.25, 0.5], ["Cd", "2b", 0.5, 0, 0], ["O", "4h", 0.2282, 0, 0.5], ["O", "4i", 0, 0.2402, 0]], "relaxed_in": "r²SCAN", "starting_structure": "a calculated one from the Alexandria database"}, "ground_state": {"method": "r²SCAN", "program": "dft", "energy_above_hull_meV_per_atom": 77, "magnetic_order": "none"}, "notes_on_the_results": {"notes": ["Holes, whose edge lies at the zone-boundary point k = (0, 0, 0.5): 0.53 mₑ along a, 2.59 along c and over 56 along b, with a harmonic mean of 1.31. Their density-of-states mass, with all bands and valleys, is 4.97 mₑ. At the edge's own wavevector, the next band lies 1.33 eV lower. Among the states within 0.1 eV of the edge, that vertical distance falls to about 0.08 eV."]}, "run_times": {"this_property": ["r²SCAN single point with band energies, 5 runs (8 atoms, 120 k-points): from 8 s (bands at 112 k-points) to 14 s (bands at 320 k-points) on 4 vCPUs (AMD EPYC), summing to 54 s.", "BoltzTraP2, band interpolation and Boltzmann transport (8 atoms, 3 bands, 617 irreducible k-points): 8 s on 4 vCPUs (AMD EPYC).", "Together these used 4.1 vCPU-minutes."]}}